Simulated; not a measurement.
{"material": "amorphous Co₅₅Fe₂₄B₂₁", "nominal_atomic_percent": {"B": 21.0, "Co": 55.0, "Fe": 24.0}, "how_its_cells_were_made": "The learned potential PET-OMat-S 1.0 cooled 4 melts of about 100 atoms (starting temperature 2600 to 2800 K) at 72 to 78 K/ps, with its pressure corrected to DFT's, to 45% of their starting temperature, and then to 300 K in a few ps. VASP, in r²SCAN at one k-point, with collinear spin from a ferromagnetic start, then relaxed each glass's atoms and volume at 0 K. So fast a quench leaves more disorder than a real glass has, and the composition may really crystallise or unmix.", "cell": "Number 2 of 4. One cell's values scatter about the glass's.", "atoms_in_the_cell": {"B": 21, "Co": 55, "Fe": 24}, "structure": {"method": "A learned potential's quench, relaxed in r²SCAN by VASP.", "cubic_cell_side_angstrom": 9.984, "positions_angstrom": {"B": [[5.1, 3.12, 3.66], [4.98, 8.4, 9.09], [2.06, 5.78, 8.47], [2.49, 3.93, 1.43], [6.76, 7.94, 6.21], [9.18, 2.52, 9.89], [7.06, 4.99, 5.31], [9.59, 0.27, 4.44], [9.26, 7.13, 4.25], [1.59, 6.78, 2.26], [8.52, 4.76, 2.49], [4.31, 9.33, 2.83], [3.8, 3.35, 7.16], [7.14, 5.28, 9.65], [9.68, 6.77, 0.12], [2.24, 8.54, 7.44], [5.58, 4.52, 9.61], [2.93, 7.24, 1.04], [2.37, 0.07, 0.16], [0.36, 5.25, 8.89], [0.5, 2.14, 8.61]], "Co": [[7.64, 6.87, 0.86], [4.07, 1.53, 2.9], [8.13, 6.47, 6.13], [1.06, 3.51, 0.02], [4.64, 3.65, 1.43], [1.02, 9.8, 8.51], [3.14, 3.84, 3.41], [5.31, 5.09, 3.82], [0.76, 7.39, 8.45], [5.93, 1.55, 4.68], [2.57, 6.62, 6.71], [9.27, 5.1, 4.35], [7.85, 0.91, 3.51], [0.6, 2.21, 6.6], [8.38, 1.22, 5.83], [6.91, 2.23, 7.33], [4.99, 2.86, 8.71], [2.52, 2.03, 8.4], [6.61, 4.91, 1.65], [1.17, 8.43, 0.89], [3.66, 9.87, 8.65], [0.6, 1.12, 0.4], [5.67, 6.28, 5.98], [1.54, 1.01, 4.46], [0.6, 8.54, 3.62], [6.43, 2.33, 2.16], [1.31, 3.8, 4.97], [5.47, 7.4, 2.37], [8.95, 2.74, 1.9], [6.03, 9.98, 2.39], [3.15, 7.43, 9.02], [0.25, 9.78, 6.27], [8.99, 4.79, 0.53], [6.5, 7.36, 8.19], [4.65, 1.33, 6.93], [6.5, 9.91, 6.38], [2.31, 8.56, 5.29], [5.98, 8.57, 4.4], [2.29, 0.16, 2.24], [9.58, 2.49, 4.18], [8.32, 8.73, 4.98], [8.56, 6.21, 8.51], [6.46, 8.76, 0.49], [2.9, 8.02, 2.92], [5.22, 1.19, 0.51], [1.49, 2.37, 2.48], [1.53, 5.9, 0.47], [3.47, 4.82, 5.55], [4.0, 8.93, 0.88], [4.42, 5.37, 7.81], [1.98, 4.1, 7.5], [8.4, 3.61, 6.01], [9.16, 3.67, 8.26], [3.03, 1.98, 0.65], [7.18, 3.06, 9.8]], "Fe": [[1.57, 6.17, 4.3], [5.09, 6.5, 0.2], [5.53, 3.6, 5.86], [7.34, 3.57, 3.82], [6.28, 0.23, 8.66], [4.05, 7.04, 4.6], [4.12, 9.96, 4.79], [9.86, 0.43, 2.42], [8.7, 1.04, 8.34], [9.58, 6.65, 2.24], [6.84, 4.72, 7.63], [0.76, 4.58, 2.49], [0.32, 7.52, 6.08], [2.48, 0.48, 6.62], [3.39, 2.38, 5.22], [8.95, 8.8, 9.89], [7.3, 6.41, 3.63], [8.06, 8.61, 2.52], [7.84, 0.85, 0.82], [3.59, 5.72, 2.22], [8.45, 8.65, 7.49], [0.18, 5.23, 6.67], [4.53, 8.41, 6.91], [3.34, 4.43, 9.6]]}}, "density": {"method": "The volume that VASP's r²SCAN gave after the learned potential's quench.", "known_error": "Against 31 measured amorphous metals it was 3% high on average, and its root-mean-square error in a change was 9%.", "g_per_cm3": 8.02}}